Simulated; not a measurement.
{"material": "PdGa₅ on 6H-SiC(000-1)", "family": "contacts to silicon carbide", "design": {"semiconductor": "6H-SiC", "face": "(000-1)", "contact": "PdGa5"}, "name": "PdGa₅ on 6H-SiC(000-1)", "semiconductor": "6H-SiC", "semiconductor_face": "(000-1)", "contact": "PdGa5", "contact_structure": "relaxed from COD 1522867", "contact_space_group": "I4/mcm", "spin": "none, so any magnetic order is left out", "terminating_element": null, "segregated_element": null, "method": "Periodic cells of alternating semiconductor and contact, each with two interfaces and its own orientation of the contact, which takes the strain. The learned potential PET-MAD chose each cell's endings and arrangement. Our DFT code then relaxed all but the semiconductor's middle in r²SCAN (PAW, 480 eV). A barrier joins r²SCAN's Fermi level to the bulk's HSE06 band edges through the electrostatic potential in that middle, with spin–orbit coupling in the valence edge. It is the named face's, and the interface energy is the mean of that face's and the opposite one's. The interface energy is against the bulk semiconductor and the strained contact, whose strain energy is the learned potential's, at the chemical potentials given, which are in the middle of any range that is left free, and against the pure element for any added atoms. That with no reservoir has each cell at the potentials that favour it least, of those that the two crystals allow. A relaxation has settled once its forces are under 0.12 eV/Å and the next step promises under 0.03 eV, or once they are under 0.35 eV/Å and two steps have gained under 0.03 eV.", "check_against_measurements": {"summary": "This method failed its comparison with measurements on such contacts. Against 8 published barriers of cleanly laid or reacted contacts on bare 6H-SiC, it was 0.39 eV off (root mean square), and 0.18 eV too high on average. Seven more, on oxygen-covered 3C-SiC, were 0.71 eV too low. Over all 15, the difference between two contacts was 0.51 eV off, which is worse than the 0.41 eV of predicting none, and had the right sign in only 12 of 23 pairs that differ by 0.2 eV or more. Most compounds, and interface energies, are unchecked. The calculated gaps are 0.11 to 0.14 eV under the measured ones in Hara's thesis (Kyoto University). So these values are this method's, and aren't known to be a real contact's.", "properties": {}}, "notes": ["with one cell, the barrier is that of the arrangement found, and another search could give a different one", "on this polar face the barrier is rough, as the potential's slope in the semiconductor's middle is followed in a straight line to the face", "every interface is clean and at 0 K; the search lets the outer 3 to 4 Å of each crystal mix, which for a reactive metal can take up most or all of the contact, as that may be only 11 Å thick", "the search is short and can miss the lowest arrangement, and the barriers have no image lowering or band bending", "the k-mesh is shifted to leave out the zone's centre, so states at a band's very edge aren't sampled; a negative barrier means that the Fermi level lies in the band, and its size is rough", "VASP supplied the band edges' small steps from the k-mesh to the true extrema, and the spin–orbit shift", "the search could add or remove outer atoms, so the element that meets the contact needn't be the one that usually ends this face"], "electron_barrier_eV": 2.23, "hole_barrier_eV": 0.68, "hse06_band_gap_eV": 2.91, "interface_energy_J_per_m2": 1.39, "interface_energy_with_no_reservoir_J_per_m2": 1.47, "values_are": "means over the cells", "cells_without_a_result": 0, "barrier_standard_error_eV": 0.27, "barrier_standard_error_is": "from the 0.27 eV by which such a contact's cells usually scatter", "chemical_potentials_against_the_elements_eV": {"Si": -0.36, "C": -0.36, "Pd": -0.66, "Ga": -0.13}, "cells": [{"contact_face": "(103)", "contact_strains_percent": [-1.8, -4.4], "area_angstrom2": 65.6, "formula": "C72Ga45Pd10Si72", "electron_barrier_eV": 2.23, "hole_barrier_eV": 0.68, "interface_energy_J_per_m2": 1.39, "rough_electron_barrier_at_the_opposite_face_eV": 1.32, "k_mesh": [4, 4, 1], "largest_force_eV_per_angstrom": 0.079, "relaxation_settled": true, "thickest_mixed_layer_angstrom": 0.0, "contact_atoms": 55, "contact_atoms_over_3.6_angstrom_from_the_semiconductors": 39, "structure_from_the_learned_potential": {"lattice_angstrom": [[-3.077, 5.329, 0.0], [-7.692, -7.993, 0.0], [-0.187, 1.715, 37.334]], "species": ["Ga", "Ga", "Ga", "Ga", "Pd", "Ga", "Pd", "Pd", "Ga", "Ga", "Ga", "Ga", "Ga", "Ga", "Si", "Si", "Si", "Si", "Si", "Si", "Si", "Si", "C", "C", "C", "C", "C", "C", "C", "C", "Si", "Si", "Si", "Si", "Si", "Si", "Si", "Si", "C", "C", "C", "C", "C", "C", "C", "C", "Si", "Si", "Si", "Si", "Si", "Si", "Si", "Si", "C", "C", "C", "C", "C", "C", "C", "C", "Si", "Si", "Si", "Si", "Si", "Si", "Si", "Si", "C", "C", "C", "C", "C", "C", "C", "C", "Si", "Si", "Si", "Si", "Si", "Si", "Si", "Si", "C", "C", "C", "C", "C", "C", "C", "C", "Si", "Si", "Si", "Si", "Si", "Si", "Si", "Si", "C", "C", "C", "C", "C", "C", "C", "C", "Si", "Si", "Si", "Si", "Si", "Si", "Si", "Si", "C", "C", "C", "C", "C", "C", "C", "C", "Si", "Si", "Si", "Si", "Si", "Si", "Si", "Si", "C", "C", "C", "C", "C", "C", "C", "C", "Si", "Si", "Si", "Si", "Si", "Si", "Si", "Si", "C", "C", "C", "C", "C", "C", "C", "C", "Ga", "Ga", "Ga", "Ga", "Ga", "Ga", "Ga", "Pd", "Pd", "Ga", "Ga", "Ga", "Ga", "Ga", "Pd", "Ga", "Ga", "Ga", "Ga", "Ga", "Pd", "Ga", "Ga", "Ga", "Ga", "Ga", "Pd", "Ga", "Ga", "Ga", "Ga", "Ga", "Pd", "Ga", "Ga", "Ga", "Ga", "Ga", "Pd", "Ga", "Ga"], "cartesian_positions_angstrom": [[-4.132, -3.213, -15.244], [-4.439, 3.097, -14.832], [-5.07, 0.39, -14.78], [-8.94, -1.929, -14.441], [-6.338, -1.946, -14.565], [-7.347, -4.469, -14.056], [-9.661, -3.874, -13.023], [-6.018, 2.017, -12.945], [-1.732, -0.782, -12.782], [-3.018, 1.62, -12.859], [-7.764, -6.756, -12.738], [-4.388, -1.013, -12.772], [-7.219, -0.417, -12.744], [-5.507, -3.475, -12.681], [-9.258, -3.573, -10.544], [-6.145, 1.8, -10.447], [-7.69, -6.233, -10.376], [-3.09, 1.78, -10.381], [-7.662, -0.873, -10.37], [-1.556, -0.887, -10.35], [-6.129, -3.541, -10.357], [-4.622, -0.884, -10.341], [-7.699, -4.437, -9.832], [-9.21, -1.795, -9.812], [-3.083, 3.556, -9.77], [-1.546, 0.896, -9.744], [-4.626, 0.897, -9.76], [-3.085, -1.774, -9.735], [-4.591, -4.428, -9.74], [-6.151, -1.775, -9.718], [-7.698, -4.438, -7.908], [-9.226, -1.785, -7.902], [-3.075, 3.557, -7.881], [-1.542, 0.892, -7.86], [-4.618, 0.895, -7.865], [-4.606, -4.437, -7.861], [-3.078, -1.776, -7.855], [-6.151, -1.775, -7.843], [-6.158, -5.332, -7.277], [-7.695, -2.67, -7.26], [-10.764, -2.661, -7.26], [-9.228, -5.322, -7.259], [-3.08, 0.004, -7.242], [-4.611, 2.669, -7.244], [-6.15, 0.003, -7.235], [-4.613, -2.665, -7.232], [-7.693, -2.667, -5.357], [-6.152, 0.002, -5.344], [-4.612, 2.667, -5.349], [-6.155, -5.33, -5.366], [-4.613, -2.665, -5.342], [-3.077, 0.002, -5.347], [-9.227, -5.325, -5.357], [0.004, 0.002, -5.358], [-9.229, -1.775, -4.726], [-4.617, -4.443, -4.721], [-3.075, -1.776, -4.718], [-7.689, -4.441, -4.725], [-6.155, -1.777, -4.72], [-4.614, 0.89, -4.717], [-3.074, 3.554, -4.723], [-1.536, 0.89, -4.725], [-9.23, -1.776, -2.831], [-4.615, -4.441, -2.831], [-3.077, -1.776, -2.831], [-7.692, -4.441, -2.831], [-6.153, -1.776, -2.831], [-4.615, 0.888, -2.831], [-3.077, 3.553, -2.831], [-1.538, 0.888, -2.831], [-7.692, -6.217, -2.204], [-6.153, -3.553, -2.204], [-4.615, -0.888, -2.204], [-9.23, -3.553, -2.204], [-7.692, -0.888, -2.204], [-6.153, 1.776, -2.204], [-1.538, -0.888, -2.204], [-3.077, 1.776, -2.204], [-7.692, -6.217, -0.317], [-6.153, -3.553, -0.317], [-4.615, -0.888, -0.317], [-9.23, -3.553, -0.317], [-7.692, -0.888, -0.317], [-6.153, 1.776, -0.317], [-1.538, -0.888, -0.317], [-3.077, 1.776, -0.317], [-7.692, -2.664, 0.307], [-6.153, 0.0, 0.307], [-4.615, 2.664, 0.307], [-6.153, -5.329, 0.307], [-4.615, -2.664, 0.307], [-3.077, 0.0, 0.307], [-9.23, -5.329, 0.307], [0.0, 0.0, 0.307], [-7.692, -2.664, 2.2], [-6.153, 0.0, 2.2], [-4.615, 2.664, 2.2], [-6.153, -5.329, 2.2], [-4.615, -2.664, 2.2], [-3.077, 0.0, 2.2], [-9.23, -5.329, 2.2], [0.0, 0.0, 2.2], [-7.692, -6.217, 2.831], [-6.153, -3.553, 2.831], [-4.615, -0.888, 2.831], [-9.23, -3.553, 2.831], [-7.692, -0.888, 2.831], [-6.153, 1.776, 2.831], [-1.538, -0.888, 2.831], [-3.077, 1.776, 2.831], [-7.688, -6.217, 4.729], [-6.153, -3.554, 4.728], [-4.619, -0.892, 4.723], [-9.226, -3.554, 4.727], [-7.689, -0.889, 4.728], [-6.156, 1.773, 4.722], [-1.541, -0.89, 4.722], [-3.078, 1.774, 4.721], [-9.223, -1.777, 5.353], [-4.616, -4.443, 5.354], [-3.082, -1.78, 5.338], [-7.687, -4.441, 5.36], [-6.156, -1.78, 5.356], [-4.618, 0.884, 5.336], [-3.076, 3.552, 5.337], [-1.538, 0.888, 5.339], [-3.077, 3.551, 7.23], [-4.616, 0.882, 7.231], [-1.54, 0.889, 7.235], [-3.086, -1.782, 7.234], [-9.218, -1.781, 7.256], [-4.618, -4.444, 7.256], [-6.159, -1.785, 7.262], [-7.686, -4.441, 7.268], [-4.62, 2.661, 7.818], [-10.764, -2.662, 7.835], [-3.079, -0.006, 7.832], [-9.231, -5.326, 7.852], [-6.154, -0.005, 7.858], [-4.622, -2.67, 7.872], [-6.147, -5.34, 7.888], [-7.69, -2.669, 7.914], [-4.63, 2.661, 9.72], [-7.696, -7.996, 9.732], [-1.553, 2.664, 9.762], [-3.086, -0.019, 9.745], [-6.145, 0.003, 9.762], [-6.132, -5.351, 9.808], [-4.61, -2.661, 9.802], [-7.684, -2.671, 9.864], [-1.552, 0.886, 10.291], [-3.096, 3.553, 10.297], [-4.602, 0.896, 10.31], [-3.068, -1.783, 10.345], [-7.683, -4.468, 10.384], [-4.605, -4.443, 10.388], [-9.24, -1.803, 10.422], [-6.147, -1.764, 10.423], [-3.563, 3.676, 12.246], [-1.606, 0.712, 12.291], [-7.597, -4.862, 12.34], [-4.618, 0.997, 12.35], [-4.224, -4.321, 12.389], [-5.864, -1.372, 12.421], [-9.724, -1.909, 12.447], [-3.151, -1.784, 12.497], [-2.894, 2.016, 13.966], [-9.09, -3.904, 13.958], [-5.973, -4.875, 14.43], [-2.75, -0.452, 14.607], [-4.425, -2.565, 14.442], [-6.951, -1.589, 14.836], [-9.469, -1.874, 15.336], [-3.624, 4.137, 15.453], [-8.748, -6.187, 15.812], [-4.067, 1.482, 16.017], [-6.478, 0.681, 16.161], [-8.082, -3.747, 16.518], [-5.517, -3.213, 16.594], [-3.878, -1.172, 16.92], [-5.606, -5.784, 17.34], [-10.42, -2.472, 17.648], [-4.589, 3.45, 17.901], [-6.357, -1.206, 18.158], [-4.672, 0.88, 18.35], [-2.084, 1.317, 18.301], [-3.874, -3.238, 18.751], [-6.584, -3.807, 18.84], [-9.237, -4.301, 19.12], [-3.255, -0.808, 19.768], [-0.718, -0.379, 19.968], [-6.664, -6.395, 19.939], [-3.9, 2.4, 20.423], [-5.723, 0.189, 20.452], [-7.446, -1.769, 20.651], [-1.526, 1.807, 21.198], [-7.483, -4.283, 21.126], [-4.917, -3.766, 21.205], [-9.751, -3.383, 21.95]]}, "structure_relaxed_in_r2scan": {"lattice_angstrom": [[-3.077, 5.329, 0.0], [-7.692, -7.993, 0.0], [-0.191, 1.638, 37.331]], "species": ["Ga", "Ga", "Ga", "Ga", "Pd", "Ga", "Pd", "Pd", "Ga", "Ga", "Ga", "Ga", "Ga", "Ga", "Si", "Si", "Si", "Si", "Si", "Si", "Si", "Si", "C", "C", "C", "C", "C", "C", "C", "C", "Si", "Si", "Si", "Si", "Si", "Si", "Si", "Si", "C", "C", "C", "C", "C", "C", "C", "C", "Si", "Si", "Si", "Si", "Si", "Si", "Si", "Si", "C", "C", "C", "C", "C", "C", "C", "C", "Si", "Si", "Si", "Si", "Si", "Si", "Si", "Si", "C", "C", "C", "C", "C", "C", "C", "C", "Si", "Si", "Si", "Si", "Si", "Si", "Si", "Si", "C", "C", "C", "C", "C", "C", "C", "C", "Si", "Si", "Si", "Si", "Si", "Si", "Si", "Si", "C", "C", "C", "C", "C", "C", "C", "C", "Si", "Si", "Si", "Si", "Si", "Si", "Si", "Si", "C", "C", "C", "C", "C", "C", "C", "C", "Si", "Si", "Si", "Si", "Si", "Si", "Si", "Si", "C", "C", "C", "C", "C", "C", "C", "C", "Si", "Si", "Si", "Si", "Si", "Si", "Si", "Si", "C", "C", "C", "C", "C", "C", "C", "C", "Ga", "Ga", "Ga", "Ga", "Ga", "Ga", "Ga", "Pd", "Pd", "Ga", "Ga", "Ga", "Ga", "Ga", "Pd", "Ga", "Ga", "Ga", "Ga", "Ga", "Pd", "Ga", "Ga", "Ga", "Ga", "Ga", "Pd", "Ga", "Ga", "Ga", "Ga", "Ga", "Pd", "Ga", "Ga", "Ga", "Ga", "Ga", "Pd", "Ga", "Ga"], "cartesian_positions_angstrom": [[-4.151, -3.147, -15.217], [-4.482, 3.072, -14.868], [-4.933, 0.398, -14.71], [-8.949, -1.962, -14.496], [-6.333, -1.86, -14.561], [-7.383, -4.415, -14.034], [-9.665, -3.831, -13.011], [-5.987, 2.014, -12.929], [-1.719, -0.802, -12.808], [-3.066, 1.681, -12.836], [-7.732, -6.752, -12.75], [-4.385, -1.05, -12.738], [-7.223, -0.384, -12.721], [-5.518, -3.489, -12.695], [-9.264, -3.572, -10.536], [-6.144, 1.786, -10.434], [-7.688, -6.229, -10.389], [-3.091, 1.764, -10.379], [-7.665, -0.879, -10.37], [-1.556, -0.897, -10.362], [-6.128, -3.54, -10.376], [-4.624, -0.885, -10.34], [-7.703, -4.437, -9.843], [-9.216, -1.798, -9.818], [-3.086, 3.545, -9.781], [-1.543, 0.885, -9.757], [-4.624, 0.891, -9.752], [-3.086, -1.782, -9.742], [-4.595, -4.434, -9.741], [-6.15, -1.778, -9.723], [-7.697, -4.441, -7.911], [-9.223, -1.788, -7.901], [-3.076, 3.549, -7.882], [-1.541, 0.885, -7.866], [-4.62, 0.891, -7.857], [-4.604, -4.44, -7.861], [-3.079, -1.782, -7.853], [-6.15, -1.779, -7.845], [-6.156, -5.334, -7.277], [-7.692, -2.673, -7.259], [-10.763, -2.666, -7.264], [-9.226, -5.327, -7.263], [-3.077, -0.0, -7.245], [-4.611, 2.667, -7.243], [-6.15, -0.001, -7.232], [-4.613, -2.667, -7.231], [-7.693, -2.669, -5.355], [-6.152, 0.0, -5.342], [-4.613, 2.665, -5.347], [-6.155, -5.332, -5.364], [-4.613, -2.666, -5.342], [-3.076, 0.001, -5.347], [-9.227, -5.327, -5.358], [0.004, -0.0, -5.358], [-9.23, -1.777, -4.73], [-4.618, -4.444, -4.724], [-3.075, -1.776, -4.72], [-7.691, -4.444, -4.728], [-6.155, -1.779, -4.722], [-4.614, 0.888, -4.719], [-3.074, 3.553, -4.727], [-1.536, 0.888, -4.728], [-9.23, -1.776, -2.831], [-4.615, -4.441, -2.831], [-3.077, -1.776, -2.831], [-7.692, -4.441, -2.831], [-6.153, -1.776, -2.831], [-4.615, 0.888, -2.831], [-3.077, 3.553, -2.831], [-1.538, 0.888, -2.831], [-7.692, -6.217, -2.204], [-6.153, -3.553, -2.204], [-4.615, -0.888, -2.204], [-9.23, -3.553, -2.204], [-7.692, -0.888, -2.204], [-6.153, 1.776, -2.204], [-1.538, -0.888, -2.204], [-3.077, 1.776, -2.204], [-7.692, -6.217, -0.317], [-6.153, -3.553, -0.317], [-4.615, -0.888, -0.317], [-9.23, -3.553, -0.317], [-7.692, -0.888, -0.317], [-6.153, 1.776, -0.317], [-1.538, -0.888, -0.317], [-3.077, 1.776, -0.317], [-7.692, -2.664, 0.307], [-6.153, 0.0, 0.307], [-4.615, 2.664, 0.307], [-6.153, -5.329, 0.307], [-4.615, -2.664, 0.307], [-3.077, 0.0, 0.307], [-9.23, -5.329, 0.307], [0.0, 0.0, 0.307], [-7.692, -2.664, 2.2], [-6.153, 0.0, 2.2], [-4.615, 2.664, 2.2], [-6.153, -5.329, 2.2], [-4.615, -2.664, 2.2], [-3.077, 0.0, 2.2], [-9.23, -5.329, 2.2], [0.0, 0.0, 2.2], [-7.692, -6.217, 2.831], [-6.153, -3.553, 2.831], [-4.615, -0.888, 2.831], [-9.23, -3.553, 2.831], [-7.692, -0.888, 2.831], [-6.153, 1.776, 2.831], [-1.538, -0.888, 2.831], [-3.077, 1.776, 2.831], [-7.686, -6.216, 4.728], [-6.152, -3.554, 4.726], [-4.617, -0.892, 4.719], [-9.224, -3.553, 4.725], [-7.688, -0.889, 4.725], [-6.154, 1.774, 4.719], [-1.538, -0.89, 4.719], [-3.075, 1.775, 4.718], [-9.22, -1.776, 5.356], [-4.614, -4.442, 5.352], [-3.079, -1.779, 5.337], [-7.684, -4.439, 5.362], [-6.153, -1.78, 5.355], [-4.614, 0.885, 5.335], [-3.072, 3.553, 5.337], [-1.535, 0.889, 5.341], [-3.069, 3.553, 7.223], [-4.61, 0.882, 7.22], [-1.535, 0.89, 7.229], [-3.078, -1.78, 7.224], [-9.214, -1.778, 7.252], [-4.613, -4.443, 7.247], [-6.153, -1.784, 7.253], [-7.683, -4.439, 7.263], [-4.611, 2.662, 7.816], [-10.756, -2.659, 7.841], [-3.072, -0.006, 7.836], [-9.224, -5.327, 7.857], [-6.148, -0.003, 7.853], [-4.613, -2.667, 7.872], [-6.142, -5.337, 7.892], [-7.684, -2.665, 7.918], [-4.615, 2.659, 9.7], [-7.693, -7.997, 9.727], [-1.55, 2.659, 9.755], [-3.076, -0.016, 9.738], [-6.137, 0.005, 9.742], [-6.131, -5.347, 9.805], [-4.6, -2.663, 9.788], [-7.681, -2.667, 9.858], [-1.55, 0.882, 10.311], [-3.088, 3.552, 10.3], [-4.595, 0.895, 10.313], [-3.054, -1.79, 10.336], [-7.685, -4.466, 10.386], [-4.6, -4.446, 10.385], [-9.235, -1.797, 10.44], [-6.135, -1.763, 10.417], [-3.531, 3.694, 12.22], [-1.569, 0.728, 12.291], [-7.635, -4.81, 12.321], [-4.646, 1.073, 12.315], [-4.222, -4.323, 12.356], [-5.834, -1.364, 12.372], [-9.698, -1.876, 12.45], [-3.096, -1.822, 12.505], [-2.917, 2.019, 13.942], [-9.107, -3.899, 13.966], [-6.004, -4.867, 14.344], [-2.775, -0.451, 14.558], [-4.537, -2.612, 14.345], [-6.933, -1.502, 14.83], [-9.461, -1.852, 15.314], [-3.672, 4.104, 15.444], [-8.756, -6.173, 15.779], [-3.905, 1.424, 16.085], [-6.469, 0.683, 16.182], [-8.113, -3.707, 16.546], [-5.543, -3.197, 16.564], [-3.855, -1.22, 16.907], [-5.635, -5.776, 17.336], [-10.474, -2.433, 17.62], [-4.583, 3.431, 17.908], [-6.379, -1.196, 18.189], [-4.705, 0.856, 18.342], [-2.108, 1.32, 18.359], [-3.888, -3.216, 18.798], [-6.587, -3.793, 18.838], [-9.245, -4.303, 19.129], [-3.273, -0.81, 19.788], [-0.71, -0.368, 19.955], [-6.685, -6.408, 19.952], [-3.89, 2.381, 20.4], [-5.732, 0.276, 20.479], [-7.413, -1.773, 20.68], [-1.585, 1.806, 21.395], [-7.519, -4.31, 21.125], [-4.964, -3.789, 21.27], [-9.78, -3.351, 21.956]]}}], "notes_on_the_results": {"notes": ["the search could add or remove atoms at the chemical potentials given, as if from a reservoir, and the interface energy includes what that gained; had the two crystals been their only source, with pure elements left over, the same cells would give 1.47 J/m², or less if those elements reacted in turn"]}, "run_times": ["structure search with the learned potential PET-MAD (199 atoms): 942 s on 16 vCPUs (AMD EPYC).", "r²SCAN relaxation in our DFT code (199 atoms): 280 s on 16 vCPUs (AMD EPYC).", "r²SCAN single point in our DFT code (199 atoms): 1,298 s on 16 vCPUs (AMD EPYC)."]}